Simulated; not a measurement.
{"property": "how strain changes a hop's barrier", "host": "α-Al2O3", "formula": "Al2O3", "defect": "an interstitial Au", "symbol": "Au_i", "method": "Plane-wave PAW DFT, in a supercell of 190 sites with one k-point away from Γ, Gaussian smearing of 0.01 eV and no symmetry, at 0 K and without vibrations, dispersion or spin–orbit coupling. The starts are the lowest form and the highest saddle of the lowest path for long-range travel that a search with elastic bands had found in r²SCAN, without strain and with an older build. r²SCAN relaxed the atoms to 0.005 eV/Å without strain, and to 0.01 at each strain of the series. The saddle, to twice those forces, came from a minimum-mode search that tested its curvature and order once but not its ends, and was mostly followed by relaxations across that mode and our own Newton steps along it. HSE06 and PBEsol each moved the atoms again, without strain. Each method has its own lattice and elastic constants, and its cutoff's middle is 570 eV in r²SCAN, 510 eV in HSE06 and 510 eV in PBEsol. Each relaxed cell was searched for lower electronic states. A strained one starts from the unstrained structure and magnetic order, so another form may come lower under strain. Dipoles come from the stress less the perfect supercell's, averaged over the defect's own symmetry. Charged formation energies have Kumagai and Oba's correction, with r²SCAN's static permittivity and its slope in the strain. Their dipoles take the band edge's own slope, in place of the program's estimated offset. A barrier is a plain difference of energies.", "known_error": "This kind missed its check against measurements. The main methods missed five measured migration volumes, all small, by 93% of their mean size on average. Only one was in a host with a gap, germanium, where r²SCAN has the right sign but over twice the size. No saddle's anisotropy was checked. A migration volume can depend on the supercell's size, mostly in oxides and Ge. In r²SCAN a larger supercell changed 13 of 77 migration volumes by over 10% and 0.5 Å³, with a median of 19% among those. Ten of them were among the 32 in oxides, and two among the five in Ge.", "definitions": "Strain and stress are positive in tension. The conventional cell's a lies along x and its b in the plane of x and y, and tensors are listed as xx, yy, zz, yz, xz and xy. The elastic dipole is minus the formation energy's slope in the strain, with the atoms' chemical potentials fixed. The relaxation volume is that energy's slope in the pressure, where 1 Å³ is 6.24 meV/GPa. It's the crystal's change of volume at a fixed number of sites. An atom's listed neighbours are only its nearest, and may leave out bonds that are over about a tenth longer. A charged defect's values depend on where its electrons go, and have the Fermi level tied to the valence band's top unless they name the conduction band. Where a strain splits either edge, dipoles and slopes take its mean. The barrier is the saddle's energy over the lowest form's, which needn't lie beside it, and leaves out the defect's formation. The migration dipole is the saddle's less the mean over the lowest form's orientations, and a positive migration volume means that pressure raises the barrier. Under biaxial strain the crystal is a film on the named plane with a free face, and under uniaxial stress a bar along the named direction with free sides, both by linear elasticity. Slopes are for the printed orientation under each equivalent plane or direction. The series takes at each sign the one that lowers the energy most, as if the defect could turn, and does so for the form and the saddle separately, so it gives the easiest copy of this hop, which needn't be enough for long-range travel. The barrier's slopes hold only while a strain splits the lowest form's orientations by less than kT.", "notes": ["This charge needn't be the stable one at a given Fermi level."], "host_crystal": {"space_group": "R-3c", "a_b_c_Å": {"r²SCAN": [4.759, 4.759, 12.996], "HSE06": [4.753, 4.753, 12.98], "PBEsol": [4.774, 4.774, 13.014]}, "volume_per_atom_Å3": {"r²SCAN": 8.5, "HSE06": 8.46, "PBEsol": 8.56}, "bulk_modulus_GPa": {"r²SCAN": 255, "HSE06": 258, "PBEsol": 242}, "elastic_constants_in_r²SCAN_GPa": {"C11": 499, "C12": 162, "C13": 119, "C14": 22, "C24": -22, "C33": 503, "C44": 150, "C56": 22, "C66": 168}, "band_gap_eV": {"r²SCAN": 7.15, "HSE06": 8.17, "PBEsol": 6.04}, "gap_under_pressure_meV_per_GPa": {"r²SCAN": 49.6, "HSE06": 51.3, "PBEsol": 49.4}}, "lowest_form": {"charge": 1, "net_spin_μB": 0, "structure_in_r²SCAN": {"point_group_within_0.1_Å": "1", "in_words": "One Au has 3 O at 2.02 to 2.16 Å, and lies 0.72 Å from a site of Al, which in the perfect crystal has 6 neighbours at a mean 1.91 Å. One Al lies between the sites, with 6 O at 1.80 to 1.94 Å and 2 Al at 2.31 to 2.32 Å. The host's other largest moves are O by 0.46 Å, O by 0.41 Å, O by 0.41 Å and Al by 0.40 Å.", "nearest_atoms_Å": ["Al -1.24 -0.70 0.48", "Au 1.24 0.70 -0.48", "O -0.91 0.64 -0.67", "O 0.20 -0.74 1.62", "O -0.48 -2.00 -0.59", "O -2.09 0.58 1.54", "O -2.00 -2.07 1.53", "O -2.86 -0.82 -0.58", "O 2.27 2.44 -0.63", "O 1.98 -1.22 -0.66", "Al -1.25 -0.73 2.79", "Al -1.30 -0.73 -1.84"]}, "Bader_charges_and_volumes_in_r²SCAN": "Au +0.44 e and 15.8 Å³; Al +2.58 e and 2.8 Å³; the perfect host's Al +2.60 e and 3.1 Å³; the perfect host's O -1.73 e and 12.1 Å³", "elastic_dipole_eV": {"r²SCAN": [30.7, 32.8, 52.1, 0.1, -0.5, 2.0], "HSE06": [30.5, 32.3, 51.8, 0.2, -0.6, 1.9], "PBEsol": [28.0, 30.2, 49.2, -0.2, -0.3, 1.7]}, "relaxation_volume_Å3": {"r²SCAN": 24.5, "HSE06": 24.1, "PBEsol": 24.1}, "relaxation_volume_with_the_Fermi_level_at_the_conduction_band_Å3": {"r²SCAN": 32.4, "HSE06": 32.3, "PBEsol": 32.0}}, "saddle": {"charge": 1, "net_spin_μB": 0, "structure_in_r²SCAN": {"point_group_within_0.1_Å": "1", "in_words": "One Au lies between the sites, with 2 O at 1.95 to 1.99 Å, 1 O at 2.26 Å, 4 Al at 2.36 to 2.47 Å and 1 Al at 2.75 Å. One Al lies between the sites, with 3 O at 1.70 to 1.82 Å and 1 Au at 2.36 Å. One O has 2 Al at 1.81 to 1.82 Å, 1 Au at 1.95 Å and 1 Al at 1.99 Å, and lies 0.71 Å from a site of O, which in the perfect crystal has 4 neighbours at a mean 1.91 Å. A site of Al, which in the perfect crystal has 6 neighbours at a mean 1.91 Å, is empty, with 5 O at 1.93 to 2.18 Å and 1 O at 2.46 Å from its middle. The host's other largest moves are O by 0.54 Å.", "nearest_atoms_Å": ["Al 0.61 -0.80 0.34", "O -0.10 0.75 0.96", "Au -0.96 0.55 -0.78", "O 2.29 -0.55 0.32", "O -0.58 -2.05 0.37", "Al 0.48 2.28 1.74", "O 1.15 -1.75 -1.82", "O -1.27 -0.73 -2.27", "Al -2.04 0.85 1.41", "O 1.23 0.89 -2.01", "O -1.18 2.47 -1.95", "Al 0.61 2.36 -1.15", "Al -2.06 0.88 -2.96", "Al -1.99 -1.98 -1.04"]}, "Bader_charges_and_volumes_in_r²SCAN": "Au +0.08 e and 15.5 Å³; Al +2.56 e and 3.4 Å³; O -1.46 e and 9.7 Å³", "elastic_dipole_eV": {"r²SCAN": [34.8, 30.2, 50.4, -5.0, -0.4, 8.7], "HSE06": [34.2, 29.8, 49.6, -4.7, -0.2, 8.8], "PBEsol": [32.9, 28.1, 46.5, -4.8, -0.5, 8.1]}, "relaxation_volume_Å3": {"r²SCAN": 24.4, "HSE06": 23.8, "PBEsol": 24.0}, "relaxation_volume_with_the_Fermi_level_at_the_conduction_band_Å3": {"r²SCAN": 32.3, "HSE06": 32.0, "PBEsol": 31.9}}, "hop": {"largest_moves_between_its_ends": "Al by (-0.1, -0.1, 1.6) Å and Au by (0.8, -0.8, 0.1) Å", "barrier_eV": {"r²SCAN": 1.24, "HSE06": 1.4, "PBEsol": 0.95}, "migration_dipole_eV": {"r²SCAN": [3.1, -1.6, -1.8, -5.0, -0.4, 8.7], "HSE06": [2.7, -1.7, -2.2, -4.7, -0.2, 8.8], "PBEsol": [3.8, -1.0, -2.8, -4.8, -0.5, 8.1]}, "migration_volume_Å3": {"r²SCAN": -0.1, "HSE06": -0.3, "PBEsol": -0.1}, "slopes_of_the_barrier": {"meV_per_%_of_biaxial_strain": {"(0 0 1)": {"r²SCAN": -23, "HSE06": -21, "PBEsol": -42}}, "meV_per_%_of_strain_under_uniaxial_stress": {"[1 0 0]": {"r²SCAN": -48, "HSE06": -45, "PBEsol": -54}, "[0 1 0]": {"r²SCAN": 110, "HSE06": 110, "PBEsol": 97}, "[1 1 0]": {"r²SCAN": -86, "HSE06": -88, "PBEsol": -87}}}, "classical_rates_with_an_assumed_prefactor_of_1e13_per_s": {"at_400_°C": {"log10_of_hops_per_s": {"r²SCAN": 3.7, "HSE06": 2.5, "PBEsol": 5.9}, "factor_at_1_GPa_of_pressure": {"r²SCAN": 1.0, "HSE06": 1.0, "PBEsol": 1.0}, "range_of_the_methods_in_decades": 3.4}, "at_1000_°C": {"log10_of_hops_per_s": {"r²SCAN": 8.1, "HSE06": 7.5, "PBEsol": 9.2}, "factor_at_1_GPa_of_pressure": {"r²SCAN": 1.0, "HSE06": 1.0, "PBEsol": 1.0}, "range_of_the_methods_in_decades": 1.8}}}, "agreement_of_the_methods": "Each of the defect's volumes and slopes has 3 methods. Of the 8 that aren't close to zero, they agree on every sign, and their range is a median 2% of the largest size.", "series_in_r²SCAN": {"hydrostatic_pressure": {"volume_change_%": [-1.5, 0.0, 1.5], "pressure_GPa": [3.96, 0.0, -3.71], "lowest_form": {"mean_distance_from_Au_to_its_3_nearest_O_Å": [2.071, 2.08, 2.089]}, "saddle": {"mean_distance_from_Au_to_its_2_nearest_O_Å": [1.963, 1.969, 1.973]}, "barrier_eV": [1.239, 1.24, 1.244]}, "biaxial_strain_on_(0 0 1)": {"strain_%": [-2.0, -1.0, 0.0, 1.0, 2.0], "stress_GPa": [-12.97, -6.27, 0.0, 5.85, 11.31], "volume_change_per_unit_strain": 1.53, "lowest_form": {"mean_distance_from_Au_to_its_3_nearest_O_Å": [2.053, 2.067, 2.08, 2.094, 2.107]}, "saddle": {"mean_distance_from_Au_to_its_2_nearest_O_Å": [1.963, 1.966, 1.969, 1.971, 1.976]}, "barrier_eV": [1.235, 1.25, 1.24, 1.203, 1.133]}, "uniaxial_stress_along_[1 0 0]_unless_another_is_named": {"strain_%": [-1.0, 0.0, 1.0], "stress_GPa": [-4.31, 0.0, 4.23], "volume_change_per_unit_strain": 0.54, "lowest_form": {"direction": ["[0 1 0]", null, "[1 1 0]"], "mean_distance_from_Au_to_its_3_nearest_O_Å": [2.076, 2.08, 2.086]}, "saddle": {"direction": ["[0 1 0]", null, "[1 1 0]"], "mean_distance_from_Au_to_its_2_nearest_O_Å": [1.967, 1.969, 1.974]}, "barrier_eV": [1.146, 1.24, 1.184]}}, "run_times": ["r²SCAN relaxation and search for lower states of the perfect supercell, in the DFT code (190 atoms): 118 s on 8 vCPUs (AMD EPYC).", "r²SCAN relaxation and search for lower states, in the DFT code (191 atoms): 185 s on 8 vCPUs (Intel Xeon).", "r²SCAN relaxations and searches for lower states under strain of the perfect supercell, in the DFT code, 4 runs (190 atoms): 191 to 291 s each on 8 vCPUs (AMD EPYC).", "r²SCAN relaxations and searches for lower states under strain, in the DFT code (191 atoms): 1,933 s on 8 vCPUs (Intel Xeon).", "r²SCAN saddle search and search for lower states, in the DFT code (191 atoms): 620 s on 8 vCPUs (Intel Xeon).", "r²SCAN saddle searches and searches for lower states under strain, in the DFT code (191 atoms): 1,566 s on 8 vCPUs (Intel Xeon).", "HSE06 relaxation and search for lower states of the perfect supercell, in the DFT code (190 atoms): 35 s on one H200.", "HSE06 relaxation and search for lower states, in the DFT code (191 atoms): 27 s on one H100.", "HSE06 saddle search and search for lower states, in the DFT code (191 atoms): 53 s on one H100.", "PBEsol relaxation and search for lower states of the perfect supercell, in the DFT code (190 atoms): 55 s on 8 vCPUs (AMD EPYC).", "PBEsol relaxation and search for lower states, in the DFT code (191 atoms): 119 s on 8 vCPUs (Intel Xeon).", "PBEsol saddle search and search for lower states, in the DFT code (191 atoms): 154 s on 8 vCPUs (AMD EPYC 9755)."]}